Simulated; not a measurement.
{"formula": "LaInO3", "space_group": "Pnma", "property": "relaxed structure and ground state", "method": {"name": "vdW-DF-cx", "program": "VASP 6.6.1", "in_general": "The crystal is relaxed with density functional theory in VASP, a plane-wave PAW code, using vdW-DF-cx, a nonlocal van der Waals functional, with spin. DFT starts from a learned potential's guess (PET-MAD or PET-OMat) where that lies near the starting structure, and from the starting structure too where the guess goes far. A few collinear magnetic orders are tried wherever a moment survives, and the relaxation keeps the starting symmetry unless such an order lowers it. All this is at 0 K, for perfectly ordered crystals, without zero-point energy, spin–orbit coupling or a Hubbard U. VASP gives the energies, forces and stresses, and our own optimiser moves the atoms and the cell, with the stress corrected for the finite cutoff."}, "values": {"volume_Å3_per_atom": 13.98, "density_g_per_cm3": 7.17, "formation_energy_eV_per_atom": -2.64, "band_gap_eV": 2.92, "least_direct_gap_eV": 2.92, "magnetic_order": "none"}, "structure": {"cell": {"a": 5.955, "b": 8.223, "c": 5.711}, "sites": [["La", "4c", 0.0565, 0.25, 0.4832], ["In", "4a", 0, 0, 0], ["O", "4c", 0.4529, 0.25, 0.6166], ["O", "8d", 0.1971, 0.5613, 0.6941]], "relaxed_in": "vdW-DF-cx", "starting_structure": "a measured one from the Crystallography Open Database", "before_relaxation": {"space_group": "Pnma", "cell": {"a": 5.94, "b": 8.216, "c": 5.723}, "sites": [["La", "4c", 0.0551, 0.25, 0.4831], ["In", "4a", 0, 0, 0], ["O", "4c", 0.471, 0.25, 0.615], ["O", "8d", 0.209, 0.5623, 0.692]]}}, "measured": ["Measured at 295 K: a = 5.940 Å, b = 8.216 Å and c = 5.723 Å (Park et al., Acta Crystallographica C, 2003; COD 2013696). The relaxed volume is 0.1% larger. In the measured cell, the relaxed fractional coordinates put every atom within 0.11 Å of its measured place."], "notes_on_the_results": {"notes": ["Relaxed LaInO₃: space group Pnma, 20 atoms in the primitive cell, 13.98 Å³ per atom, 7.17 g/cm³", "Neighbours: La has 8 O at 2.37 to 2.95 Å [1 more O at 3.48 Å]. In has 6 O (2 at 2.16 and 4 at 2.18 Å) [InO₆ octahedron]. O1 has 2 In at 2.18 Å and 2 La at 2.37 and 2.48 Å. O2 has 2 In at 2.16 and 2.18 Å and 3 La (1 at 2.39, 1 at 2.70 and 1 at 2.95 Å). The shortest La–In distance is 3.35 Å and La–La 3.99 Å.", "Formation energy: −2.640 eV per atom, from double hcp La (space group P6_3/mmc), tetragonal In (space group I4/mmm) and O₂ molecules.", "Magnetism: no moments survive from a start with parallel spins.", "Band gap (vdW-DF-cx): 2.92 eV, direct, at Γ."]}, "run_times": {"this_calculation": ["VASP, vdW-DF-cx single point, 2 runs (20 atoms): 2.6 min (24 k-points, spin-polarised, light settings) and 3.4 min (72 k-points) on 32 vCPUs (AMD EPYC).", "The learned potential PET-OMat, finite-difference Hessian to precondition DFT's relaxation (20 atoms): 10 s on 4 vCPUs (Intel Xeon).", "VASP, vdW-DF-cx relaxation (20 atoms, 24 k-points, 3 steps): 6.1 min on 32 vCPUs (AMD EPYC).", "VASP, vdW-DF-cx single point with band energies (20 atoms, 36 k-points, bands at 76 k-points): 10 min on 32 vCPUs (Intel Xeon).", "Together these used 12 vCPU-hours."]}}